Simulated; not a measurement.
{"formula": "CsRbGeCl4", "space_group": "I4mm", "property": "electric field gradients and quadrupole couplings", "method": {"name": "r²SCAN+rVV10", "program": "dft", "known_error": "In our tests on 74 crystals, 83 quadrupole couplings of various elements lay typically 10% from the measured ones, and within 25% four times in five, though small ones can be far off."}, "notes": ["The gradients are for atoms at rest. Vzz is the tensor's principal value of largest size. A coupling is the size of eQVzz/h, for the isotope's tabulated quadrupole moment Q (Stone, IAEA, INDC(NDS)-0833, 2021). A site's number counts its element's sites in the structure's order.", "The remaining notes are on the crystal's structure and ground state.", "The gap of a halide in r²SCAN+rVV10 is typically 25 to 35% too narrow, by our tests."], "values": {"sites": {"Cs": {"Vzz_1e21_V_per_m2": -0.21, "asymmetry": 0.0, "isotope": "133Cs", "quadrupole_coupling_size_MHz": 0.018, "highest_NQR_line_MHz": 0.004}, "Rb": {"Vzz_1e21_V_per_m2": -2.13, "asymmetry": 0.0, "isotope": "87Rb", "quadrupole_coupling_size_MHz": 6.89, "highest_NQR_line_MHz": 3.44}, "Ge": {"Vzz_1e21_V_per_m2": -0.71, "asymmetry": 0.0, "isotope": "73Ge", "quadrupole_coupling_size_MHz": 3.34, "highest_NQR_line_MHz": 0.557}, "Cl1": {"Vzz_1e21_V_per_m2": 4.26, "asymmetry": 0.0, "Vzz_axis": "along c (towards a neighbouring Ge)", "isotope": "35Cl", "quadrupole_coupling_size_MHz": 8.42, "highest_NQR_line_MHz": 4.21}, "Cl2": {"Vzz_1e21_V_per_m2": 8.5, "asymmetry": 0.0, "Vzz_axis": "along c (towards a neighbouring Ge)", "isotope": "35Cl", "quadrupole_coupling_size_MHz": 16.8, "highest_NQR_line_MHz": 8.4}, "Cl3": {"Vzz_1e21_V_per_m2": 12.5, "asymmetry": 0.1, "Vzz_axis": "at right angles to c (towards a neighbouring Ge)", "isotope": "35Cl", "quadrupole_coupling_size_MHz": 24.7, "highest_NQR_line_MHz": 12.4}}}, "structure": {"cell": {"a": 5.189, "c": 16.702}, "sites": [["Cs", "2a", 0, 0, 0], ["Rb", "2a", 0, 0, 0.2825], ["Ge", "2a", 0, 0, 0.6456], ["Cl", "2a", 0, 0, 0.4762], ["Cl", "2a", 0, 0, 0.797], ["Cl", "4b", 0, 0.5, 0.1483]], "relaxed_in": "r²SCAN+rVV10", "starting_structure": "a calculated one from the Alexandria database"}, "ground_state": {"method": "r²SCAN+rVV10", "program": "dft", "energy_above_hull_meV_per_atom": 32, "magnetic_order": "none"}, "notes_on_the_results": {"notes": ["By Löwdin's projections, Cl1's p orbital along the axis of Vzz holds 1.81 electrons, and the two across it 1.88 each on average; Cl2's p orbital along the axis of Vzz holds 1.69 electrons, and the two across it 1.93 each on average; Cl3's p orbital along the axis of Vzz holds 1.63 electrons, and the two across it 1.90 each on average. These counts move charge from anions to cations, so they compare only between sites with like neighbours, and to about 0.03 electron. In our tests such counts followed large changes of a gradient, but not always those of about 10%."]}, "run_times": {"this_property": ["r²SCAN+rVV10 single point with electric field gradients (7 atoms, 200 k-points): 26 s on 4 vCPUs (Intel Xeon).", "r²SCAN+rVV10 single point (7 atoms, 200 k-points): 31 s on 4 vCPUs (Intel Xeon).", "Together these used 3.8 vCPU-minutes."]}}